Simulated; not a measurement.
{"material": "amorphous SiO₂/largely crystalline HfO₂ with an oxide layer of 75% Zr and 25% Hg", "family": "dipole layers between amorphous silica and largely crystalline hafnia", "design": {"dopant": "Zr", "codopant": "Hg", "share": 25}, "added_cations_1e14_per_cm2": {"Hg": 1.81, "Zr": 5.44}, "method": "Learned potentials made this structure. NEP89 quenched the two films, and PET-MAD relaxed them, and then, with every mass set to 25 u, melted the middle of the stack at 5000 K, held it at 3200 K for 4.5 ps, cooled it to 1400 K in 9 ps and then to 100 K, and relaxed it. r²SCAN at 500 eV (PAW, Γ point, dipole correction) then relaxed it for up to 12 steps, towards 0.12 eV/Å. Atoms tagged 0 stayed where the potentials put them, and those tagged 2 moved as one body. The undoped stacks' and crystalline oxides' values were calculated beforehand in the DFT code, with the same PAW files. A threshold shift is the vacuum step of a blank, which is the same stack with a layer of HfO₂, less this stack's.", "check_against_measurements": "This method missed its check: for six elements, differences between mean shifts were 0.32 V off, where 0.25 was allowed and predicting no change gives 0.44. That supports a large change's direction, and not its size. The other quantities are unchecked. No measured shift was compared for Hg. No measured shift was compared for Zr.", "limits": "There is no silicon channel, gate metal or fixed charge, and the layer was put at the interface by hand. The potentials have no explicit long-range electrostatics. PET-MAD's energies favour large dipoles more than r²SCAN's do, so it probably exaggerates differences between layers. The slab's free faces can set its gap. The melt's height is fixed by an assumed volume for each oxide, which the added thickness mostly repeats.", "note": "This is one small glass. Its step scatters from glass to glass by 0.6 to 1.2 V, depending on the layer, so only the mean of many is a prediction. A state's shares are as the DFT code divides it among the atoms, and another division would give other shares.", "zero_of_the_shifts": "The blank only adds HfO₂ to HfO₂, which should shift nothing, yet its vacuum step lies 0.26 ± 0.05 V from that of the stack with no layer, for an unknown cause. So the zero of these shifts is unsure by about that much, and those from the blank were mostly more negative than the measured ones.", "threshold_shift_of_all_cells_V": {"mean": -0.465, "standard_error": 0.078, "cells": 104, "mean_from_the_stack_with_no_layer": -0.166}, "left_out_of_the_mean_because": "the gap was under 0.2 eV", "r2SCAN": {"vacuum_step_hafnia_less_silica_eV": -1.499, "slab_gap_eV": 0.057, "highest_filled_state_shares": {"O": 0.87, "Si": 0.03, "Hf": 0.01, "Zr": 0.0, "Hg": 0.09}, "lowest_empty_state_shares": {"O": 0.96, "Si": 0.0, "Hf": 0.03, "Zr": 0.01, "Hg": 0.0}, "threshold_shift_V": 0.328, "largest_force_left_eV_per_angstrom": 0.119, "dopants": {"Hg": {"effective_coordination_number": 1.88, "oxygen_bond_angstrom": 2.289, "share_of_its_oxygens_on_Si": 0.4, "share_of_its_oxygens_on_Hf": 0.6}, "Zr": {"effective_coordination_number": 4.79, "oxygen_bond_angstrom": 2.045, "share_of_its_oxygens_on_Si": 0.38, "share_of_its_oxygens_on_Hf": 0.66}}, "Si_O_Si_bridges": 40, "oxygens_on_one_Si": 16, "O_O_bonds": 0}, "structure_from_the_learned_potentials": {"cell_angstrom": [10.5, 10.5, 29.0], "elements": "O O O O O Si Si O O O O O O O Si O O Si O O O Si Si Si Si O O Si O O O Si O Si O O O O O O O Si O O O Si O Si O O Si Si O O Si O Si O O Si Si O O O Si O Si O O Si O Si Hf Hf Hf Hf Hf O O O O Hf O O Hf O Hf Hf Hf O O O O Hf O Hf O O O O O O O O O O O O O O O Hf Hf O Hf O Hf O O O Hf O Hf O O O O Hf O Hf O Hf Hf Hf O O O O O O O O O Hf O O Zr Zr Hg O O Zr Zr O O O O Zr Hg O Zr O O O O O", "tags": "1110111100111110000111101000101100000110110110000100000100101100011000012121212121222121221112221112222122112112122122121111221111112122122122111111111111111111111111", "positions_angstrom": [[2.303, 10.431, 15.555], [2.33, 10.331, 10.375], [2.482, 4.648, 9.899], [6.349, 4.383, 5.727], [6.818, 9.06, 9.104], [9.323, 8.347, 16.401], [2.9, 3.137, 10.365], [5.518, 6.307, 11.836], [3.03, 7.819, 6.08], [0.044, 4.913, 8.458], [10.345, 0.373, 9.844], [7.55, 4.738, 11.186], [8.887, 9.601, 12.33], [9.154, 6.557, 20.118], [1.504, 2.954, 12.77], [4.617, 9.996, 6.248], [5.6, 1.878, 5.734], [1.66, 4.864, 8.514], [2.139, 3.711, 7.482], [5.225, 7.095, 14.443], [7.863, 7.324, 11.532], [8.847, 5.427, 16.474], [2.459, 8.949, 9.443], [7.954, 4.515, 5.992], [6.877, 6.183, 10.953], [3.749, 8.804, 8.429], [10.024, 2.492, 7.413], [2.183, 3.877, 5.861], [6.768, 2.674, 9.82], [4.959, 3.397, 7.807], [1.682, 2.268, 9.741], [7.921, 3.209, 10.821], [3.728, 3.622, 5.431], [8.817, 10.15, 6.128], [9.662, 0.844, 5.396], [1.021, 2.878, 5.266], [1.15, 9.013, 8.426], [3.308, 5.757, 13.106], [6.542, 6.456, 9.372], [2.187, 6.271, 7.919], [6.415, 0.954, 17.935], [4.908, 5.928, 13.324], [5.723, 0.973, 8.206], [9.564, 8.462, 9.937], [2.492, 7.776, 10.547], [6.803, 7.678, 8.279], [1.872, 5.429, 5.452], [10.202, 9.527, 8.91], [5.679, 7.827, 7.11], [9.836, 4.745, 15.382], [5.149, 3.364, 6.179], [10.038, 2.383, 5.785], [9.385, 9.998, 7.629], [8.171, 4.303, 7.607], [5.798, 0.552, 6.624], [4.266, 2.413, 9.992], [9.48, 3.697, 8.355], [8.848, 3.365, 5.245], [8.185, 2.267, 12.082], [4.233, 8.568, 6.914], [9.223, 8.22, 11.531], [9.236, 3.216, 9.859], [7.244, 10.468, 6.244], [8.555, 5.945, 5.475], [9.135, 7.288, 6.194], [0.894, 4.465, 12.967], [5.474, 2.378, 8.952], [8.223, 7.359, 7.553], [0.26, 7.228, 6.372], [1.817, 6.752, 6.408], [8.934, 8.699, 5.393], [1.149, 0.975, 10.544], [0.916, 1.239, 23.318], [5.09, 4.678, 19.587], [3.511, 2.989, 22.233], [1.905, 8.511, 15.67], [8.759, 6.489, 22.21], [8.896, 1.265, 18.243], [2.394, 4.738, 21.938], [1.015, 6.215, 19.212], [7.64, 4.74, 21.926], [2.697, 6.538, 18.105], [4.882, 2.993, 23.707], [7.324, 9.983, 23.743], [6.176, 1.237, 23.33], [9.486, 9.049, 17.873], [3.512, 6.491, 22.231], [10.452, 1.22, 19.57], [8.757, 9.989, 22.209], [2.068, 2.987, 23.754], [7.886, 8.689, 15.772], [0.932, 3.121, 19.613], [8.931, 4.508, 17.857], [6.176, 4.739, 23.327], [10.126, 2.989, 23.685], [0.92, 4.736, 23.32], [0.002, 8.788, 15.406], [3.692, 2.906, 20.127], [4.442, 7.523, 17.6], [4.921, 1.245, 21.748], [4.922, 8.239, 21.747], [7.325, 6.489, 23.741], [2.067, 6.489, 23.747], [3.851, 9.905, 20.108], [7.64, 8.238, 21.923], [10.168, 1.242, 21.728], [6.138, 6.342, 19.863], [6.217, 2.854, 19.818], [10.169, 8.243, 21.73], [3.489, 4.64, 18.15], [2.278, 8.212, 13.692], [6.178, 8.236, 23.325], [1.267, 4.644, 15.091], [7.324, 2.99, 23.743], [0.92, 8.24, 23.318], [3.629, 6.621, 19.999], [3.509, 9.992, 22.23], [4.88, 9.992, 23.702], [7.341, 5.794, 15.982], [2.066, 9.99, 23.751], [5.724, 1.055, 15.999], [7.226, 2.678, 16.205], [4.96, 1.05, 19.636], [9.035, 9.96, 20.154], [10.127, 6.49, 23.684], [4.88, 6.491, 23.707], [9.871, 1.154, 14.814], [7.759, 10.018, 18.636], [6.731, 8.367, 18.088], [5.245, 8.091, 19.609], [6.326, 9.951, 20.019], [10.078, 4.846, 19.648], [8.758, 2.99, 22.21], [2.531, 2.814, 18.367], [2.393, 1.241, 21.935], [10.169, 4.737, 21.732], [3.9, 1.422, 17.966], [2.396, 8.243, 21.937], [4.919, 4.744, 21.747], [8.902, 3.092, 20.06], [10.124, 9.995, 23.684], [7.64, 1.238, 21.932], [1.659, 8.268, 17.741], [7.587, 2.885, 18.359], [1.776, 2.64, 14.327], [1.108, 1.245, 17.867], [5.928, 4.097, 15.808], [1.898, 6.976, 12.278], [5.178, 9.471, 13.367], [2.108, 6.262, 15.974], [6.095, 4.358, 17.839], [6.038, 7.85, 16.212], [1.047, 1.373, 15.857], [0.988, 9.996, 19.9], [5.146, 9.594, 15.63], [6.865, 0.734, 14.345], [5.596, 4.607, 13.9], [8.567, 0.791, 13.397], [5.863, 9.357, 10.9], [2.898, 3.078, 11.962], [0.15, 8.322, 19.496], [0.784, 1.614, 12.043], [10.439, 7.374, 12.162], [4.629, 2.582, 15.606], [1.554, 3.408, 16.615], [9.57, 6.814, 16.849]]}, "structure_after_r2SCAN": {"cell_angstrom": [10.5, 10.5, 29.0], "elements": "O O O O O Si Si O O O O O O O Si O O Si O O O Si Si Si Si O O Si O O O Si O Si O O O O O O O Si O O O Si O Si O O Si Si O O Si O Si O O Si Si O O O Si O Si O O Si O Si Hf Hf Hf Hf Hf O O O O Hf O O Hf O Hf Hf Hf O O O O Hf O Hf O O O O O O O O O O O O O O O Hf Hf O Hf O Hf O O O Hf O Hf O O O O Hf O Hf O Hf Hf Hf O O O O O O O O O Hf O O Zr Zr Hg O O Zr Zr O O O O Zr Hg O Zr O O O O O", "tags": "1110111100111110000111101000101100000110110110000100000100101100011000012121212121222121221112221112222122112112122122121111221111112122122122111111111111111111111111", "positions_angstrom": [[2.057, 10.156, 15.352], [2.323, 10.248, 10.394], [2.435, 4.603, 9.928], [6.349, 4.383, 5.727], [6.84, 9.057, 9.106], [9.124, 8.047, 16.157], [2.889, 3.079, 10.351], [5.478, 6.207, 11.74], [3.03, 7.819, 6.08], [0.044, 4.913, 8.458], [10.322, 0.352, 9.838], [7.581, 4.727, 11.159], [8.925, 9.511, 12.25], [8.979, 6.243, 19.809], [1.44, 2.812, 12.688], [4.617, 9.996, 6.248], [5.6, 1.878, 5.734], [1.66, 4.864, 8.514], [2.139, 3.711, 7.482], [5.009, 6.651, 14.381], [7.792, 7.313, 11.482], [8.604, 5.156, 16.279], [2.447, 8.898, 9.424], [7.954, 4.515, 5.992], [6.859, 6.138, 10.892], [3.749, 8.804, 8.429], [10.024, 2.492, 7.413], [2.183, 3.877, 5.861], [6.79, 2.672, 9.787], [4.959, 3.397, 7.807], [1.706, 2.184, 9.701], [7.933, 3.197, 10.792], [3.728, 3.622, 5.431], [8.817, 10.15, 6.128], [9.662, 0.844, 5.396], [1.021, 2.878, 5.266], [1.15, 9.013, 8.426], [3.228, 5.489, 12.834], [6.516, 6.434, 9.327], [2.187, 6.271, 7.919], [6.192, 0.635, 17.651], [4.804, 5.627, 13.11], [5.723, 0.973, 8.206], [9.572, 8.406, 9.882], [2.443, 7.671, 10.472], [6.803, 7.678, 8.279], [1.872, 5.429, 5.452], [10.202, 9.527, 8.91], [5.679, 7.827, 7.11], [9.554, 4.508, 15.148], [5.149, 3.364, 6.179], [10.038, 2.383, 5.785], [9.385, 9.998, 7.629], [8.171, 4.303, 7.607], [5.798, 0.552, 6.624], [4.292, 2.432, 10.003], [9.48, 3.697, 8.355], [8.848, 3.365, 5.245], [8.152, 2.238, 12.054], [4.233, 8.568, 6.914], [9.199, 8.123, 11.449], [9.264, 3.199, 9.861], [7.244, 10.468, 6.244], [8.555, 5.945, 5.475], [9.135, 7.288, 6.194], [0.792, 4.306, 12.857], [5.484, 2.381, 8.942], [8.223, 7.359, 7.553], [0.26, 7.228, 6.372], [1.817, 6.752, 6.408], [8.934, 8.699, 5.393], [1.153, 0.9, 10.507], [0.698, 0.897, 23.052], [4.878, 4.338, 19.322], [3.292, 2.647, 21.967], [1.714, 8.24, 15.459], [8.54, 6.147, 21.943], [8.682, 0.942, 17.937], [2.176, 4.396, 21.671], [0.835, 5.828, 18.984], [7.421, 4.398, 21.659], [2.501, 6.216, 17.863], [4.663, 2.651, 23.44], [7.105, 9.641, 23.477], [5.957, 0.895, 23.063], [9.301, 8.781, 17.614], [3.293, 6.149, 21.964], [10.181, 0.937, 19.311], [8.538, 9.647, 21.942], [1.849, 2.645, 23.488], [7.672, 8.421, 15.589], [0.723, 2.807, 19.431], [8.713, 4.188, 17.621], [5.957, 4.397, 23.06], [9.907, 2.647, 23.418], [0.702, 4.394, 23.054], [-0.19, 8.395, 15.141], [3.505, 2.597, 19.867], [4.22, 7.244, 17.393], [4.702, 0.903, 21.481], [4.703, 7.897, 21.48], [7.106, 6.147, 23.474], [1.848, 6.147, 23.48], [3.659, 9.571, 19.786], [7.422, 7.896, 21.656], [9.949, 0.9, 21.462], [5.98, 5.99, 19.617], [6.032, 2.51, 19.56], [9.95, 7.901, 21.464], [3.291, 4.327, 17.897], [2.233, 7.921, 13.555], [5.959, 7.894, 23.058], [0.988, 4.418, 14.962], [7.105, 2.648, 23.476], [0.701, 7.898, 23.051], [3.481, 6.255, 19.75], [3.29, 9.65, 21.963], [4.661, 9.65, 23.435], [7.107, 5.529, 15.804], [1.847, 9.648, 23.484], [5.547, 0.77, 15.679], [7.025, 2.406, 15.925], [4.775, 0.812, 19.341], [8.792, 9.666, 19.874], [9.908, 6.148, 23.418], [4.662, 6.149, 23.44], [9.656, 0.924, 14.752], [7.534, 9.697, 18.32], [6.557, 7.997, 17.894], [5.067, 7.722, 19.35], [6.095, 9.642, 19.774], [9.886, 4.47, 19.396], [8.539, 2.648, 21.944], [2.297, 2.539, 18.161], [2.174, 0.899, 21.668], [9.95, 4.395, 21.466], [3.657, 1.146, 17.722], [2.177, 7.901, 21.67], [4.7, 4.402, 21.481], [8.705, 2.719, 19.776], [9.906, 9.653, 23.417], [7.421, 0.896, 21.665], [1.394, 7.931, 17.58], [7.376, 2.567, 18.059], [1.628, 2.474, 14.254], [0.927, 0.929, 17.708], [5.725, 3.828, 15.508], [1.809, 6.714, 12.083], [4.697, 9.213, 13.14], [1.9, 5.996, 15.806], [5.883, 4.023, 17.59], [5.816, 7.561, 15.979], [0.847, 1.139, 15.684], [0.672, 9.626, 19.692], [4.912, 9.302, 15.431], [6.67, 0.45, 14.072], [5.519, 4.267, 13.571], [8.421, 0.654, 13.243], [5.678, 9.258, 10.777], [2.859, 2.934, 11.946], [-0.116, 7.83, 19.179], [0.732, 1.492, 11.993], [10.368, 7.191, 12.058], [4.443, 2.302, 15.329], [1.21, 3.188, 16.518], [9.339, 6.528, 16.708]]}, "run_times": ["melt and quench of 2 cells with the learned potential PET-MAD, 64 runs (166 atoms): 2,075 to 6,027 s each on 4 vCPUs (AMD EPYC, Intel Xeon).", "r²SCAN relaxation, 120 runs (166 atoms): 161 to 1,134 s each on 16 vCPUs (AMD EPYC, Intel Xeon).", "HSE06 single point, 3 runs (166 atoms): 475 to 554 s each on 16 vCPUs (AMD EPYC)."]}